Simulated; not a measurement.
{"formula": "MgTi2O5", "space_group": "Cmcm", "property": "orbital make-up of the electronic states", "method": {"name": "r²SCAN, with Löwdin's projections of the states", "program": "our DFT code", "known_error": "In our tests on 61 crystals, our DFT code and VASP agreed within 0.05 eV on a centre and 1 point on a share nine times in ten, but another choice of orbitals often changes a share by 10 to 60% of itself, and typically moves a centre by 0.1 eV, or by 0.3 for an early metal's d and 0.7 for a metal's p."}, "notes": ["Our DFT code projects the states on free atoms' orbitals, made orthogonal by Löwdin's method, and our own script averages over energy, so counts and shares are approximate.", "A shell's centre is the mean energy of the middle 80% of its filled states, over all its element's atoms, and its marks are the means around their 10% and 90% points. Its count includes its share of the bonds, so a formally empty shell has one too.", "What a shell has below the lowest energy that is counted, as in the 2s bands of N, O and F, is left out, so its count can be short.", "Energies are from the valence-band top, and states are counted down to −12 eV. A shell may have gaps between its marks, so its centre is a mean and needn't be a level. Weight in a distant band can pull a mark far out, and the centre too.", "The shares of the highest filled and the lowest empty state are means over any states that are degenerate with them. Those within 0.3 eV can differ, since a flatter band nearby can outweigh that state.", "The rest of the states lies in shells that aren't named, such as most elements' outer s, or in no orbital, as between the atoms. Most metals' empty p shells aren't projected on, so their neighbours' counts and shares take in part of that weight.", "The remaining notes are on the crystal's structure and ground state.", "A crystal with this formula and space group has been made, but this one began from another, predicted structure, and needn't have the same arrangement of atoms.", "In a wide-gap oxide of Ti, V, Nb, Ta, Mo or W, the gap in r²SCAN is typically 0 to 15% below the measured edge of absorption, by our tests."], "caution": "The crystal's structure or ground state is in some doubt; see the notes after the results.", "values": {"filled_shells": {"Ti 3d": {"electrons_per_atom": 2.0, "centre_eV": -2.8, "lower_mark_eV": -4.2, "upper_mark_eV": -1.1}, "O 2p": {"electrons_per_atom": 5.0, "centre_eV": -2.2, "lower_mark_eV": -4.0, "upper_mark_eV": -0.7}}, "shares_within_0.3_eV_of_the_valence_band_top_percent": {"O 2p": 91, "Ti 3d": 8, "the rest": 2}, "shares_within_0.3_eV_of_the_conduction_band_bottom_percent": {"Ti 3d": 93, "O 2p": 6, "the rest": 1}, "shares_of_the_highest_filled_state_percent": {"O 2p": 94, "Ti 3d": 5, "the rest": 1}, "shares_of_the_lowest_empty_state_percent": {"Ti 3d": 96, "O 2p": 4, "the rest": 1}}, "structure": {"cell": {"a": 3.702, "b": 9.998, "c": 11.325}, "sites": [["Mg", "4c", 0, 0.1035, 0.25], ["Ti", "8f", 0, 0.2025, 0.5983], ["O", "4c", 0, 0.7002, 0.25], ["O", "8f", 0, 0.0387, 0.6285], ["O", "8f", 0, 0.2383, 0.0773]], "relaxed_in": "r²SCAN", "starting_structure": "a calculated one from the Materials Project"}, "ground_state": {"method": "r²SCAN", "program": "our DFT code", "energy_above_hull_meV_per_atom": 105, "magnetic_order": "none"}, "notes_on_the_results": {"notes": ["The remaining notes are on the crystal's structure and ground state.", "The crystal lies 105 meV per atom above another structure of this formula, one from the Materials Project in space group Cmcm too but with its atoms arranged differently."]}, "run_times": {"this_property": ["Our DFT code, r²SCAN single point with density of states (16 atoms, 147 k-points, 1,280-point k-mesh for the density of states): 14 s on 16 vCPUs (AMD EPYC)."]}}